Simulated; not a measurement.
{"formula": "Ag2Ga", "space_group": "P-62m", "property": "surface energy and work function", "of": {"face": "(1 1 -2 0)", "terminations": ["2 Ga (out of 3 Ga), with Ag at 1.06 Å beneath it as cut", "Ga (out of 3 Ga), with 2 Ag at 1.18 Å beneath it as cut"]}, "method": {"name": "r²SCAN on a slab", "program": "dft", "known_error": "In our r²SCAN tests, work functions were 0.2 eV too low on average and up to 0.7 (37 faces of 16 crystals), and five elements' mean surface energies within 21% of measurement; compounds' are untested."}, "notes": ["The surface stress is rough: in our test on one face of a metal, it went from 0.8 to 1.9 N/m with the mesh and the thickness.", "The cut shares one plane's atoms unevenly between the two sides, and a face that ends in a whole plane can have very different values.", "The cut breaks 30.8 Ag–Ga (2.71 to 2.87 Å) and 15.4 Ag–Ag (2.96 to 2.99 Å) bonds per nm², for the two new faces together.", "The slab's two sides differ, so its energy and stress are their means, and any pair of numbers is in the order of the terminations.", "The slab is bare and stoichiometric. A learned potential (PET-OMat) chose its cut and starting positions, from which r²SCAN relaxed it, with its middle held. A reconstruction may have been missed, and no other thickness was tried."], "values": {"mean_surface_energy_J_per_m2": 0.94, "work_function_eV": [4.55, 4.49], "mean_tensile_surface_stress_averaged_over_directions_N_per_m": 1.7, "outer_atoms_move_out_from_slab_middle_A": [{"Ga": -0.05}, {"Ga": -0.1}]}, "structure": {"cell": {"a": 7.752, "c": 2.899}, "sites": [["Ag", "3f", 0.3632, 0, 0], ["Ag", "3g", 0.6961, 0, 0.5], ["Ga", "1a", 0, 0, 0], ["Ga", "2d", "1/3", "2/3", 0.5]], "relaxed_in": "r²SCAN", "starting_structure": "a calculated one from the Materials Project", "slab": {"atoms": 27, "thickness_A": 11.6, "surface_cell": {"a": 2.9, "b": 13.43, "gamma": 90.0}}}, "ground_state": {"method": "r²SCAN", "program": "dft", "energy_above_hull_meV_per_atom": 1, "magnetic_order": "none"}, "notes_on_the_results": {"notes": ["Another cut of this face gives 0.87 J/m², as the mean of its two sides."]}, "run_times": {"this_property": ["The learned potential PET-OMat, first guess at the structure, which DFT may not use (9 atoms): 9 s on 4 vCPUs (Intel Xeon).", "The learned potential PET-OMat, screening and relaxations of candidate slabs, 4 runs (at most 112 atoms): from 42 s (1 face) to 2.5 min (9 faces) on 16 vCPUs, summing to 5.2 min.", "r²SCAN relaxation in a fixed cell, 5 runs (cell with vacuum): from 23 s (18 atoms, 65 k-points, 4 steps) to 70 s (36 atoms, 39 k-points, 4 steps) on 16 vCPUs (AMD EPYC), summing to 3.4 min.", "r²SCAN single point, 6 runs: from 22 s (18 atoms, 133 k-points, cell with vacuum) to 93 s (36 atoms, 76 k-points, cell with vacuum) on 16 vCPUs (AMD EPYC), summing to 5.2 min.", "r²SCAN single point, 2 runs (9 atoms): 28 s (1,127 k-points) and 1.8 min (1,615 k-points) on 4 vCPUs (AMD EPYC).", "r²SCAN single point (9 atoms, 1,330 k-points): 74 s on 4 vCPUs (AMD EPYC 9R45).", "Together these used 3.9 vCPU-hours.", "These runs were for 5 cuts of its faces together."]}}